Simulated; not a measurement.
{"formula": "AgAlSiSe4", "space_group": "I-4", "property": "point defect", "of": {"defect": "Mg on Al's site"}, "method": {"name": "r²SCAN+rVV10 supercell at one k-point, searched from several starting structures in PBEsol, corrected for its size, and set against HSE06's band edges", "program": "VASP 6.6.1, with our DFT code for the band edges and the permittivity, and pydefect 0.10.1 for the correction", "known_error": "Twenty-four acceptors' levels were 0.26 eV from measured ones on average, and mostly too deep; formation energies were 0.5 eV off for Schottky and Frenkel pairs, nearly all in halides, and a like calculation of neutral oxygen vacancies was 0.8 eV off."}, "notes": ["Charges from +1 to −1 were calculated, in a supercell of 56 atoms whose images lie 11.5 Å apart. There, at one mean-value k-point, away from Γ, VASP relaxed seven defect structures with PBEsol, and then, with r²SCAN+rVV10, the best at each charge that the defect held. A relaxation stops, often at its first step in the second functional, once it is predicted to gain under 4 meV more in the first or 8 meV in the second, and that gain is counted. One that runs out of steps may have up to 50 meV left. The size correction (after Kumagai and Oba) uses a static permittivity of 8.5 to 8.7 by axis.", "The remaining notes are on the crystal's structure and ground state.", "r²SCAN+rVV10 puts Cu's and Ag's filled d levels too high, so such a compound's gap is typically 0.6 to 1.1 eV too narrow, and can close."], "caution": "Some of these results are doubtful; see the notes after them.", "structure": {"cell": {"a": 5.766, "c": 10.184}, "sites": [["Ag", "2a", 0, 0, 0], ["Al", "2c", 0, 0.5, 0.25], ["Si", "2b", 0, 0, 0.5], ["Se", "8g", 0.2166, 0.2304, 0.6354]], "relaxed_in": "r²SCAN+rVV10", "starting_structure": "a guess, made by putting other elements into a structure that a learned potential had relaxed, and scaling its cell"}, "values": {"host_band_gap_eV": 2.94, "stable_charges": [0, -1], "transition_levels": [{"charges": "0/-1", "above_valence_band_eV": 0.17, "below_conduction_band_eV": 2.77, "kind": "shallow acceptor"}], "formation_energy_with_fermi_level_at_valence_band_top_eV": {"0": 1.26, "-1": 1.43}, "formation_energy_with_fermi_level_in_mid_gap_eV": -0.04, "growth_for_these_energies": {"favours_the_defect": "most", "chemical_potentials_from_elements_at_0_K_eV": {"Mg": -3.02, "Al": -2.6}, "in_equilibrium_with": ["solid SiSe₂ (structure by analogy)", "solid AgSe₂ (structure by analogy)", "solid Ag₈SiSe₆ from Alexandria", "solid Mg₂SiSe₄ from the Materials Project"]}}, "ground_state": {"method": "r²SCAN+rVV10", "program": "our DFT code", "energy_above_hull_meV_per_atom": 0, "magnetic_order": "none"}, "notes_on_the_results": {"notes": ["Aligned by the mean electrostatic potential, HSE06's valence-band top lies 0.40 eV below r²SCAN+rVV10's, and its conduction-band bottom 0.19 eV above r²SCAN+rVV10's, whose gap is 2.34 eV with the supercell's settings. Unless it is said below, a deep level stays put while those edges move, so its depth changes by that edge's shift.", "The level (0/−1) is shallow: no deeper state of its hole was found by a search that began in PBEsol, and a hydrogen-like model with a calculated band mass of 0.93 free-electron masses binds it by roughly 0.17 eV.", "At a charge of −1, it has 4 Se at 2.55 Å, where Al had 4 Se at 2.41 Å.", "With the Fermi level less than 1.51 eV below the conduction-band bottom its energy is below zero, so it would form until it had pushed the Fermi level back.", "Only the nearest neighbours are listed, so longer bonds may be left out. HSE06 often makes so wide a gap too narrow, by a few tenths of an eV or, in the widest, by over 2 eV, so levels may lie further from one edge or both than is given, and one just inside the true gap may be missed. The edges' error also passes into the formation energies of charged states, and of those with a shallow or localised carrier."]}, "run_times": {"this_property": ["Our DFT code, r²SCAN single point, 2 runs (7 atoms): 13 s (245 k-points) and 14 s (4×4×4 k-mesh) on 4 vCPUs (AMD EPYC).", "Our DFT code, r²SCAN single point with band energies, 2 runs (7 atoms, 4×4×4 k-mesh): 12 s (bands at 19 k-points) and 20 s (bands at 63 k-points) on 4 vCPUs (AMD EPYC).", "Our DFT code, HSE06 single point with band energies (7 atoms, 4×4×4 k-mesh, bands at 4 k-points): 25 s on 16 vCPUs (AMD EPYC).", "Our DFT code, r²SCAN single point with band energies (7 atoms, 5×5×5 k-mesh, bands at 4 k-points): 6 s on 4 vCPUs (AMD EPYC).", "Our DFT code, r²SCAN DFPT Γ-point phonons, permittivity and Born charges with their ground state (7 atoms, 5×5×5 k-mesh, further k-points of its own for the field's response): 29 s on 16 vCPUs (Intel Xeon).", "pydefect, finite-size charge corrections, 6 runs: 2 s each on 4 vCPUs (Intel Xeon), summing to 12 s.", "Its runs, timed or not, include those on the perfect crystal, and any on an element, but not those behind its hull of competing phases."]}}